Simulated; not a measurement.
{"formula": "ScNiCu4", "space_group": "F-43m", "property": "relaxed structure and formation energy", "method": {"name": "r²SCAN", "program": "dft", "known_error": "On alloys and other crystals with few anions or none in our tests, it missed measured formation enthalpies by 0.05 eV per atom and volumes by 1.5% on average. Its competing phases and elements may have used any of our builds. Put on one zero, their energies agreed within 0.13 meV per atom in nine of ten, but about one magnetic run in fifty ended in another state."}, "notes": ["A learned potential took the relaxation's first steps, and DFT finished it. No distortion of lower symmetry was looked for, except any that an order of spins or orbitals brings, so the crystal may be unstable against one.", "The hull is built from a list of measured and predicted phases of these elements, in the same method. Most of those were relaxed by a learned potential and then loosely by DFT, which in a few left the potential's cell as it was.", "In our tests the cohesive energies of 22 transition metals missed by 0.4 eV per atom on average, and a compound carries its elements' errors in proportion.", "The states at the Fermi level are averaged over about 0.1 eV.", "The formation energy is relative to hcp Sc (ferromagnetic in r²SCAN, unlike the real metal; the moments lower that metal by about 40 meV per Sc atom), ferromagnetic fcc Ni and fcc Cu.", "Our list of phases has no other structure of this formula, so none was compared."], "values": {"formation_energy_eV_per_atom": -0.149, "energy_above_hull_meV_per_atom": 61, "cohesive_energy_eV_per_atom": 4.19, "band_gap_eV": 0.0, "states_at_fermi_level_per_eV_per_atom": 0.77, "unenhanced_sommerfeld_coefficient_mJ_per_K2_per_mol_of_atoms": 1.81, "density_g_per_cm3": 7.68, "volume_Å3_per_atom": 12.9, "magnetic_order": "none", "dimensions_of_bonding": 3, "is_polar": false, "nearest_neighbours_Å": {"Cu–Cu": 2.38, "Ni–Cu": 2.8, "Sc–Cu": 2.81}, "neighbours": {"Sc": "12 Cu at 2.81 Å and 4 Ni at 2.93 Å", "Ni": "12 Cu at 2.80 Å and 4 Sc at 2.93 Å", "Cu": "6 Cu (3 at 2.38 and 3 at 2.41 Å), 3 Ni at 2.80 Å and 3 Sc at 2.81 Å [icosahedron]"}, "lowest_mixture_of_other_formulas": [{"formula": "Sc2Ni3Cu4", "space_group": "Fmmm", "share_of_atoms": 0.5, "formation_energy_eV_per_atom": -0.309, "structure_is_from": "Alexandria"}, {"formula": "ScCu5", "space_group": "F-43m", "share_of_atoms": 0.333, "formation_energy_eV_per_atom": -0.166, "structure_is_by_analogy": true}, {"formula": "Cu", "share_of_atoms": 0.167}], "energy_above_that_mixture_meV_per_atom": 61}, "structure": {"cell": {"a": 6.765}, "sites": [["Sc", "4a", 0, 0, 0], ["Ni", "4c", 0.25, 0.25, 0.25], ["Cu", "16e", 0.6243, 0.6243, 0.6243]], "relaxed_in": "r²SCAN", "before_relaxation": {"source": "a calculated one from the Alexandria database", "space_group": "F-43m", "cell": {"a": 6.843}, "sites": [["Sc", "4a", 0, 0, 0], ["Ni", "4c", 0.25, 0.25, 0.25], ["Cu", "16e", 0.6244, 0.6244, 0.6244]]}}, "notes_on_the_results": {"notes": ["No lower state came from starting with parallel or opposed spins."]}, "run_times": {"relaxation_and_ground_state": ["The learned potential PET-OMat, first guess at the structure, which DFT may not use (6 atoms): 10 s on 4 vCPUs (AMD EPYC).", "r²SCAN single point, 9 runs: from 9 s (6 atoms, 432 k-points, light settings) to 56 s (12 atoms, 256 k-points, spin-polarised, light settings) on 4 vCPUs (Intel Xeon), summing to 3.2 min.", "r²SCAN relaxation (6 atoms, 8×8×8 k-mesh, 5 steps): 19 s on 4 vCPUs (Intel Xeon).", "r²SCAN single point with band energies (6 atoms, 8×8×8 k-mesh, bands at 108 k-points): 25 s on 4 vCPUs (Intel Xeon).", "Together these used 16 vCPU-minutes."]}}